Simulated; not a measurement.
{"formula": "MgGa6Al", "space_group": "P4/mmm", "property": "plasma frequency and Fermi velocity", "method": {"name": "r²SCAN", "program": "The DFT code and BoltzTraP2 26.3.1", "known_error": "In our tests on 28 metals, its plasma frequencies missed the measured ones by 13% in the median and were mostly too high, most of all in the magnets Fe and FeSn, at 1.7 and 2.6 times the measured."}, "notes": ["BoltzTraP2 interpolated the bands from 2658 irreducible k-points. The sums over the Fermi surface are at 300 K, without spin–orbit coupling. The plasma frequency is Drude's, unscreened. All electrons are taken to have one mean free path λ, which isn't calculated. Correlations that make electrons heavier are left out."], "values": {"plasma_frequency_eV": 7.1, "rms_fermi_velocity_1e5_m_per_s": 10.6, "resistivity_times_mean_free_path_1e-16_ohm_m2": 10.7, "lowest_plasma_frequency_eV": 6.7, "highest_plasma_frequency_eV": 7.29, "resistivity_times_mean_free_path_along_best_axis_1e-16_ohm_m2": 10.2, "resistivity_times_mean_free_path_along_worst_axis_1e-16_ohm_m2": 12.1}, "structure": {"cell": {"a": 4.037, "c": 9.305}, "sites": [["Mg", "1a", 0, 0, 0], ["Ga", "2h", 0.5, 0.5, 0.1311], ["Ga", "4i", 0, 0.5, 0.3079], ["Al", "1b", 0, 0, 0.5]], "relaxed_in": "r²SCAN", "starting_structure": "a calculated one from the Alexandria database"}, "ground_state": {"method": "r²SCAN", "program": "dft", "energy_above_hull_meV_per_atom": 84, "magnetic_order": "none"}, "notes_on_the_results": {"notes": ["The plasma frequency is 7.29 eV in the ab plane and 6.70 along c, with a root mean square of 7.10. On their own k-mesh, these sums have 0.33 states per eV and atom at the Fermi level.", "The resistivity times λ is 10.2 × 10⁻¹⁶ Ω m² in the ab plane and 12.1 along c, with a harmonic mean of 10.7.", "The remaining notes are on the crystal's structure and ground state.", "The crystal's relaxation began in space group C2/m with 8 atoms in the primitive cell, and ended within 0.03 Å of the higher symmetry of space group P4/mmm."]}, "run_times": {"this_property": ["r²SCAN single point with band energies, 8 runs (8 atoms, 300 k-points): from 8 s (bands at 140 k-points) to 35 s (bands at 1,329 k-points) on 16 vCPUs (Intel Xeon), summing to 2.2 min.", "BoltzTraP2, band interpolation and Boltzmann transport, 4 runs (8 atoms, 8 bands): from 20 s (345 irreducible k-points) to 58 s (2,658 irreducible k-points) on 4 vCPUs (AMD EPYC), summing to 2.1 min.", "Together these used 43 vCPU-minutes."]}}